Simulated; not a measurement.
{"formula": "Nb3S5", "space_group": "P1", "property": "surface energy and work function", "of": {"face": "(0 0 1)", "terminations": ["Nb, with S at 0.29 Å and S at 0.39 Å beneath it as cut", "S, with S at 0.16 Å, Nb at 0.44 Å and S at 0.95 Å beneath it as cut"]}, "method": {"name": "r²SCAN on a slab", "program": "dft", "known_error": "In our r²SCAN tests, work functions were 0.2 eV too low on average and up to 0.7 (37 faces of 16 crystals), and five elements' mean surface energies within 21% of measurement; compounds' are untested."}, "notes": ["The surface stress is rough: in our test on one face of a metal, it went from 0.8 to 1.9 N/m with the mesh and the thickness.", "The cut breaks 12.4 Nb–S (2.43 to 2.53 Å) and 10.9 Nb–Nb (3.32 to 3.37 Å) bonds per nm², for the two new faces together.", "The slab's two sides differ, so its energy and stress are their means, and any pair of numbers is in the order of the terminations.", "The slab is bare and stoichiometric. A learned potential (PET-OMat) chose its cut and starting positions, from which r²SCAN relaxed it, with its middle held. A reconstruction may have been missed, and no other thickness was tried."], "caution": "Some of these results are doubtful; see the notes after them.", "structure": {"cell": {"a": 7.903, "b": 8.895, "c": 9.233, "alpha": 93.97, "beta": 94.82, "gamma": 113.5}, "sites": [["Nb", "1a", 0, 0, 0], ["Nb", "1a", 0.0322, 0.8972, 0.5028], ["Nb", "1a", 0.1424, 0.3089, 0.6033], ["Nb", "1a", 0.234, 0.7053, 0.7025], ["Nb", "1a", 0.3404, 0.1043, 0.8012], ["Nb", "1a", 0.4364, 0.5033, 0.895], ["Nb", "1a", 0.5451, 0.9084, 0.002], ["Nb", "1a", 0.5922, 0.3946, 0.5972], ["Nb", "1a", 0.6395, 0.3035, 0.1061], ["Nb", "1a", 0.7407, 0.7069, 0.2005], ["Nb", "1a", 0.84, 0.1035, 0.2998], ["Nb", "1a", 0.9358, 0.5041, 0.4033], ["S", "1a", 0.0061, 0.0543, 0.733], ["S", "1a", 0.0451, 0.9532, 0.2487], ["S", "1a", 0.1079, 0.4531, 0.8308], ["S", "1a", 0.1325, 0.3571, 0.3421], ["S", "1a", 0.2093, 0.8547, 0.9333], ["S", "1a", 0.2298, 0.7527, 0.443], ["S", "1a", 0.3051, 0.2537, 0.0304], ["S", "1a", 0.3254, 0.1427, 0.5353], ["S", "1a", 0.4135, 0.657, 0.1258], ["S", "1a", 0.431, 0.567, 0.6347], ["S", "1a", 0.5103, 0.0508, 0.2306], ["S", "1a", 0.5321, 0.9546, 0.7403], ["S", "1a", 0.6034, 0.453, 0.3316], ["S", "1a", 0.6414, 0.3543, 0.8482], ["S", "1a", 0.7054, 0.8526, 0.4263], ["S", "1a", 0.7324, 0.7477, 0.9322], ["S", "1a", 0.806, 0.2518, 0.5299], ["S", "1a", 0.8384, 0.1701, 0.0402], ["S", "1a", 0.8998, 0.6494, 0.6337], ["S", "1a", 0.934, 0.5557, 0.1444]], "relaxed_in": "r²SCAN", "starting_structure": "a calculated one from the Materials Project", "slab": {"atoms": 64, "thickness_A": 18.3, "surface_cell": {"a": 7.9, "b": 8.89, "gamma": 113.5}}}, "values": {"mean_surface_energy_J_per_m2": 1.1, "work_function_eV": [4.43, 5.21], "mean_tensile_surface_stress_averaged_over_directions_N_per_m": 0.1, "outer_atoms_move_out_from_slab_middle_A": [{"Nb": -0.48}, {"S": 0.2}]}, "ground_state": {"method": "r²SCAN", "program": "dft", "energy_above_hull_meV_per_atom": 0, "magnetic_order": "none"}, "notes_on_the_results": {"notes": ["Relaxing moves S atoms by up to 1.2 Å, so the values are of a face that has rearranged, and may no longer end as it was cut.", "Another cut of this face gives 1.06 J/m², as the mean of its two sides.", "The remaining notes are on the crystal's structure and ground state.", "The ground state's bands, in r²SCAN, touch or overlap only slightly, and that functional can close a real gap."]}, "run_times": {"this_property": ["The learned potential PET-OMat, first guess at the structure, which DFT may not use (32 atoms): 10 s on 4 vCPUs (Intel Xeon).", "The learned potential PET-OMat, screening and relaxations of candidate slabs, 4 runs: from 55 s (at most 112 atoms, 1 face) to 3.6 min (at most 112 atoms, 12 faces) on 16 vCPUs, summing to 8.7 min.", "r²SCAN relaxation in a fixed cell, 6 runs (64 atoms, cell with vacuum): from 88 s (20 k-points, 5 steps) to 4.2 min (20 k-points, 13 steps) on 16 vCPUs, summing to 17 min.", "r²SCAN single point, 8 runs: from 88 s (64 atoms, 35 k-points, cell with vacuum) to 3.0 min (32 atoms, 420 k-points) on 16 vCPUs (AMD EPYC), summing to 18 min.", "r²SCAN single point (32 atoms, 385 k-points): 7 s on one H100 GPU.", "Together these used 12 vCPU-hours and 7 s of an H100.", "These runs were for 6 cuts of its faces together."]}}